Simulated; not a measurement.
{"formula": "Mg3InSn2", "space_group": "C2/c", "property": "relaxed structure and formation energy", "method": {"name": "r²SCAN", "program": "dft", "known_error": "On alloys and other crystals with few anions or none in our tests, it missed measured formation enthalpies by 0.05 eV per atom and volumes by 1.5% on average. Its competing phases and elements may have used any of our builds. Put on one zero, their energies agreed within 0.13 meV per atom in nine of ten, but about one magnetic run in fifty ended in another state."}, "notes": ["A learned potential took the relaxation's first steps, and DFT finished it. No distortion of lower symmetry was looked for, except any that an order of spins or orbitals brings, so the crystal may be unstable against one.", "The values with spin–orbit coupling rest on a further run, with no atom moved. All the others leave it out.", "The hull is built from a list of measured and predicted phases of these elements, in the same method. Most of those were relaxed by a learned potential and then loosely by DFT, which in a few left the potential's cell as it was.", "The states at the Fermi level are averaged over about 0.1 eV.", "A label such as Mg1 counts that element's sites, in the structure's order.", "The formation energy is relative to hcp Mg, tetragonal In and grey Sn.", "r²SCAN puts grey tin, the reference for Sn, about 0.1 eV per atom too far below white tin, the metal (against the real difference in Mehl et al., arXiv:2010.07168). So a metal's formation energy can be about 0.1 eV too high for each Sn atom, as our fit to measured intermetallics also finds, with a wide scatter. That changes its energy above the hull only where elemental Sn is a competing phase."], "structure": {"cell": {"a": 14.303, "b": 6.071, "c": 6.877, "beta": 103.78}, "sites": [["Mg", "4e", 0, 0.2317, 0.25], ["Mg", "8f", 0.1697, 0.5021, 0.084], ["In", "4e", 0, 0.7179, 0.25], ["Sn", "8f", 0.152, -0.0022, 0.5786]], "relaxed_in": "r²SCAN", "before_relaxation": {"source": "a calculated one from the Alexandria database", "space_group": "C2/c", "cell": {"a": 14.563, "b": 6.128, "c": 6.82, "beta": 103.62}, "sites": [["Mg", "4e", 0, 0.2305, 0.25], ["Mg", "8f", 0.168, 0.4996, 0.0813], ["In", "4e", 0, 0.718, 0.25], ["Sn", "8f", 0.154, 0.0006, 0.5818]]}}, "values": {"formation_energy_eV_per_atom": -0.07, "energy_above_hull_meV_per_atom": 125, "cohesive_energy_eV_per_atom": 2.41, "band_gap_eV": 0.0, "states_at_fermi_level_per_eV_per_atom": 0.32, "unenhanced_sommerfeld_coefficient_mJ_per_K2_per_mol_of_atoms": 0.75, "density_g_per_cm3": 4.87, "volume_Å3_per_atom": 24.17, "magnetic_order": "none", "formation_energy_with_spin_orbit_eV_per_atom": -0.071, "band_gap_with_spin_orbit_eV": 0.0, "states_at_fermi_level_with_spin_orbit_per_eV_per_atom": 0.32, "dimensions_of_bonding": 3, "is_polar": false, "nearest_neighbours_Å": {"Mg–In": 2.95, "Mg–Sn": 3.01}, "neighbours": {"Mg1": "4 In (1 at 2.95, 1 at 3.12 and 2 at 3.45 Å), 4 Sn (2 at 3.05 and 2 at 3.08 Å) and 4 Mg (2 at 3.33 and 2 at 3.35 Å) [cuboctahedron]", "Mg2": "4 Sn at 3.01 to 3.05 Å, 2 In at 3.20 and 3.21 Å and 4 Mg (1 at 3.33, 1 at 3.35 and 2 at 3.44 Å)", "In": "8 Mg at 2.95 to 3.45 Å and 4 Sn (2 at 3.21 and 2 at 3.22 Å) [cuboctahedron]", "Sn": "6 Mg at 3.01 to 3.08 Å, 2 In at 3.21 and 3.22 Å and 2 Sn at 3.44 Å"}, "lowest_mixture_of_other_formulas": [{"formula": "Mg2Sn", "space_group": "Fm-3m", "share_of_atoms": 0.75, "formation_energy_eV_per_atom": -0.26, "structure_is_from": "the Materials Project"}, {"formula": "In", "share_of_atoms": 0.167}, {"formula": "Sn", "share_of_atoms": 0.083}], "energy_above_that_mixture_meV_per_atom": 125}, "notes_on_the_results": {"notes": ["Another structure of this formula, one from Alexandria in space group Cmmm, lies 29 meV per atom below the crystal. That structure has a formation energy of −0.099 eV per atom and 23.4 Å³ per atom, and is listed with 6 atoms in its primitive cell. On its own mesh of k-points, that structure's gap is zero in r²SCAN.", "No moments survive from a start with parallel spins."]}, "run_times": {"relaxation_and_ground_state": ["The learned potential PET-MAD, first guess at the structure, which DFT may not use (12 atoms): 11 s on 4 vCPUs (Intel Xeon).", "r²SCAN single point, 2 runs (12 atoms): 12 s (120 k-points, light settings) and 31 s (48 k-points, spin-polarised) on 4 vCPUs.", "r²SCAN single point, 2 runs (12 atoms): 12 s (360 k-points) and 13 s (120 k-points, spin-polarised, light settings) on 16 vCPUs.", "r²SCAN relaxation, 2 runs (12 atoms, 5 steps): 13 s (144 k-points) and 30 s (360 k-points) on 16 vCPUs (Intel Xeon).", "r²SCAN single point with band energies (12 atoms, 192 k-points, bands at 216 k-points): 22 s on 16 vCPUs (Intel Xeon).", "r²SCAN single point with density of states (12 atoms, 75 k-points, 600-point k-mesh for the density of states): 10 s on 16 vCPUs (Intel Xeon).", "r²SCAN+SOC single point with density of states (12 atoms, 75 k-points, 600-point k-mesh for the density of states): 50 s on 16 vCPUs (Intel Xeon).", "Together these used 44 vCPU-minutes."]}}